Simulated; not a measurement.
{"series": "Y in place of Al at the dislocations of AlN", "what_changes": "the dislocation", "about": "These values are gathered from the members' own records, and the series may have further members that aren't given here. A pair of members is compared in the methods that have both. The methods disagree on it if two put it in opposite orders, each by more than any stated margin, and it's otherwise too close to tell if one is within that margin. Signs are counted likewise. A percentage is null where the mean size is within the margin. Agreement between methods doesn't show that they're right.", "quantities": [{"quantity": "the binding energy at the best place found, with the Fermi level at mid-gap unless a note says otherwise, in eV (positive for attraction)", "methods_and_checks": ["Plane-wave PAW DFT, on periodic arrays of dislocations 1 to 4 nm apart. r²SCAN relaxed the structures, and the other methods are single points. This kind of calculation missed its small check against measurements. In Si, r²SCAN binds neutral O 44% and neutral B 90% more strongly than measured, and neutral Au 53% more weakly, though measurements average over sites. A weaker check of sites, mostly against images of nitride alloys, passed with 9 of 10: in eight cases in GaN, AlN and diamond (four from one experiment) r²SCAN puts the solute on the observed side of the core, as its size alone would, and in GaN it picks the dislocation that gathers more Al, but not the one that gathers more Mg. Binding energies in other hosts, and the charge levels, are unchecked."], "members": [{"member": "perfect basal screw dislocation (shuffle set)", "r²SCAN": 2.1, "HSE06": 2.05, "dielectric-dependent r²SCAN hybrid": 2.17}, {"member": "threading edge (a-type) dislocation (4 ring)", "note": "Its record lists doubts.", "r²SCAN": 3.62, "HSE06": 3.57, "dielectric-dependent r²SCAN hybrid": 3.85}, {"member": "threading screw (c-type) dislocation", "r²SCAN": 4.11, "HSE06": 4.06, "dielectric-dependent r²SCAN hybrid": 4.22}, {"member": "threading mixed (a+c) dislocation", "note": "Its record lists doubts.", "r²SCAN": 2.66, "HSE06": 2.61, "dielectric-dependent r²SCAN hybrid": 2.81}], "agreement": {"margin": 0.03, "all methods": {"on_each_member's_sign": {"agree": 4, "disagree": 0}, "on_each_pair's_order": {"agree": 6, "disagree": 0}}, "HSE06 against r²SCAN": {"on_each_member's_sign": {"agree": 4, "disagree": 0}, "on_each_pair's_order": {"agree": 6, "disagree": 0}, "mean_difference": -0.05, "mean_absolute_difference_as_percent_of_the_mean_size": 1.6, "mean_absolute_difference_in_changes_between_members_as_percent_of_their_mean_size": 0.0}, "dielectric-dependent r²SCAN hybrid against r²SCAN": {"on_each_member's_sign": {"agree": 4, "disagree": 0}, "on_each_pair's_order": {"agree": 6, "disagree": 0}, "mean_difference": 0.14, "mean_absolute_difference_as_percent_of_the_mean_size": 4.5, "mean_absolute_difference_in_changes_between_members_as_percent_of_their_mean_size": 7.4}}}]}